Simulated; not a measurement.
{"formula": "SiO2", "space_group": "C222_1", "property": "band gap", "method": {"name": "HSE06, without phonons or spin–orbit coupling, but for the values that name the coupling", "program": "dft"}, "notes": ["Coordinates of k are in the reciprocal axes of the conventional cell."], "caution": "The crystal's structure or ground state is in some doubt; see the notes after the results.", "values": {"band_gap_eV": 7.49, "gap_type": "direct", "valence_top_at": "Γ", "conduction_bottom_at": "Γ", "least_direct_gap_eV": 7.49, "band_gap_with_spin_orbit_eV": 7.49}, "measured": ["Measured on SiO2 (quartz, P3121): band gap 9.0 eV (approximate).", "Measured on SiO2 (amorphous, fused silica): band gap 9.0 eV (298 K).", "Measured on SiO2 (P42/mnm): optical gap 8.75 eV (single crystal, 290 K, optical absorption threshold)."], "structure": {"cell": {"a": 4.931, "b": 8.818, "c": 8.207}, "sites": [["Si", "8c", 0.0909, 0.1638, 0.0629], ["O", "4a", 0.1917, 0, 0], ["O", "4b", 0, 0.1541, 0.25], ["O", "8c", 0.1607, 0.2181, 0.5487]], "relaxed_in": "r²SCAN", "starting_structure": "a calculated one from the Materials Project"}, "ground_state": {"method": "r²SCAN", "program": "dft", "energy_above_hull_meV_per_atom": 9, "band_gap_eV": 6.33, "magnetic_order": "none"}, "notes_on_the_results": {"notes": ["The valence bands are as high at the zone-boundary point k = (0, 1, 0), to within 0.01 eV.", "Spin–orbit coupling doesn't change the gap in r²SCAN on this structure, and so is taken not to change HSE06's.", "The remaining notes are on the crystal's structure and ground state.", "The crystal's relaxation moved far from the starting structure.", "The crystal lies 9 meV per atom above another structure of this formula, a measured one (COD 9005017) in space group P3_221."], "on_the_method": {"known_error": "In our tests on 19 crystals other than halides to which it gave over 6 eV, HSE06 missed the measured gap, mostly an edge of absorption, by 0.65 eV on average, and was usually too narrow."}}, "run_times": {"this_property": ["HSE06 single point (12 atoms, 32 k-points): 13 s on 16 vCPUs (AMD EPYC).", "r²SCAN+SOC single point with band energies (12 atoms, 48 k-points, with a search for the band edges): 65 s on 16 vCPUs (AMD EPYC).", "Together these used 21 vCPU-minutes.", "Of these, the runs added for a study of the band edges with spin–orbit coupling used 17 vCPU-minutes."]}}